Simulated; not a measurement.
{"formula": "La5Ge2P2", "space_group": "Cmce", "property": "relaxed structure and formation energy", "method": {"name": "r²SCAN+rVV10", "program": "dft"}, "notes": ["The hull is built from a list of measured and predicted phases of these elements, in the same method. Most of those were relaxed by a learned potential and then loosely by DFT, which in a few left the potential's cell as it was.", "The states at the Fermi level are averaged over about 0.1 eV.", "A label such as La1 counts that element's sites, in the structure's order.", "The formation energy is relative to double hcp La, diamond Ge and black P (measured enthalpies usually start from red P or else from white P, which lies higher).", "Our list of phases has no other structure of this formula, so none was compared."], "values": {"formation_energy_eV_per_atom": -1.271, "energy_above_hull_meV_per_atom": 51, "cohesive_energy_eV_per_atom": 5.31, "band_gap_eV": 0.0, "states_at_fermi_level_per_eV_per_atom": 0.8, "unenhanced_sommerfeld_coefficient_mJ_per_K2_per_mol_of_atoms": 1.89, "density_g_per_cm3": 6.15, "volume_Å3_per_atom": 27.05, "magnetic_order": "none", "dimensions_of_bonding": 3, "is_polar": false, "nearest_neighbours_Å": {"Ge–Ge": 2.72, "La–P": 3.01}, "neighbours": {"La1": "2 P at 3.01 Å, 4 Ge (2 at 3.19 and 2 at 3.22 Å) and 8 La (4 at 3.63 and 4 at 3.72 Å)", "La2": "3 P (1 at 3.04, 1 at 3.07 and 1 at 3.15 Å), 3 Ge (2 at 3.21 and 1 at 3.22 Å) and 4 La at 3.48 to 3.90 Å", "Ge": "1 Ge at 2.72 Å and 8 La (1 at 3.19, 4 at 3.21 and 3 at 3.22 Å)", "P": "7 La at 3.01 to 3.15 Å"}, "lowest_mixture_of_other_formulas": [{"formula": "La7GeP5", "space_group": "Cmcm", "share_of_atoms": 0.578, "formation_energy_eV_per_atom": -1.586, "structure_is_from": "Alexandria"}, {"formula": "La4Ge3", "space_group": "I-43d", "share_of_atoms": 0.415, "formation_energy_eV_per_atom": -0.979, "structure_is_by_analogy": true}, {"formula": "La", "share_of_atoms": 0.007}], "energy_above_that_mixture_meV_per_atom": 51}, "structure": {"cell": {"a": 15.088, "b": 7.968, "c": 8.099}, "sites": [["La", "4a", 0, 0, 0], ["La", "16g", 0.1433, 0.1756, 0.3319], ["Ge", "8f", 0, 0.1193, 0.62], ["P", "8d", 0.1997, 0, 0]], "relaxed_in": "r²SCAN+rVV10", "before_relaxation": {"source": "a guess, made by putting other elements into a known structure and scaling its cell", "space_group": "Cmce", "cell": {"a": 15.254, "b": 7.983, "c": 8.101}, "sites": [["La", "4a", 0, 0, 0], ["La", "16g", 0.1431, 0.1759, 0.3309], ["Ge", "8f", 0, 0.1109, 0.6111], ["P", "8d", 0.1993, 0, 0]]}}, "notes_on_the_results": {"notes": ["DFT reaches this structure both by itself and after a learned potential has taken the relaxation's first steps. No distortion of lower symmetry was looked for, except any that an order of spins or orbitals brings, so the crystal may be unstable against one.", "Through its 2 P, La1 shares corners with 12 La (La–P–La 74 to 141°). Through its 3 P, La2 shares edges with 2 La, and corners with 14 La (La–P–La 74 to 149°). That count leaves out Ge.", "No lower state came from starting with parallel spins."], "on_the_method": {"known_error": "On compounds with a large volume per atom in our tests, it missed measured formation enthalpies by 0.06 eV per atom and volumes by 1.7% on average. Its competing phases and elements may have used any of our builds. Put on one zero, their energies agreed within 0.13 meV per atom in nine of ten, but about one magnetic run in fifty ended in another state."}}, "run_times": {"relaxation_and_ground_state": ["The learned potential PET-MAD, first guess at the structure, which DFT may not use (18 atoms): 18 s on 4 vCPUs (AMD EPYC).", "r²SCAN+rVV10 single point, 2 runs (18 atoms, 3×3×3 k-mesh, spin-polarised): 37 to 55 s each on 4 vCPUs (Intel Xeon).", "r²SCAN+rVV10 single point, 4 runs (18 atoms): from 7 s (90 k-points, light settings) to 17 s (90 k-points, spin-polarised, light settings) on 16 vCPUs (AMD EPYC), summing to 54 s.", "r²SCAN+rVV10 relaxation, 3 runs (18 atoms): from 17 s (90 k-points, 5 steps) to 49 s (36 k-points, spin-polarised, 7 steps) on 16 vCPUs (AMD EPYC), summing to 1.9 min.", "r²SCAN+rVV10 single point with band energies (18 atoms, 90 k-points, bands at 98 k-points): 89 s on 16 vCPUs (Intel Xeon).", "Together these used 76 vCPU-minutes."]}}